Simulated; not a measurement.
{"formula": "LaPt10Bi", "space_group": "Pmmm", "property": "band gap", "method": {"name": "HSE06, without phonons or spin–orbit coupling", "program": "dft", "known_error": "In our tests HSE06 closed several narrow gaps, of up to 0.3 eV, and an optical one of 0.75 eV. A zero can also be false where the real crystal has a lower symmetry."}, "structure": {"cell": {"a": 4.442, "b": 5.375, "c": 9.298}, "sites": [["La", "1a", 0, 0, 0], ["Pt", "1d", 0.5, 0, 0.5], ["Pt", "1f", 0.5, 0.5, 0], ["Pt", "2q", 0, 0, 0.3379], ["Pt", "2r", 0, 0.5, 0.1735], ["Pt", "4v", 0.5, 0.2476, 0.2479], ["Bi", "1g", 0, 0.5, 0.5]], "relaxed_in": "r²SCAN", "starting_structure": "a calculated one from the Alexandria database"}, "values": {"band_gap_eV": 0.0, "band_gap_with_spin_orbit_eV": null}, "ground_state": {"method": "r²SCAN", "program": "dft", "energy_above_hull_meV_per_atom": 48, "band_gap_eV": 0.0, "band_gap_with_spin_orbit_eV": 0.0, "magnetic_order": "none"}, "notes_on_the_results": {"notes": ["HSE06 with spin–orbit coupling wasn't run, since so plain a metal would have no gap with it either."]}, "run_times": {"this_property": ["HSE06 single point with band energies (12 atoms, 90 k-points, bands at 13 k-points): 63 s on 16 vCPUs (Intel Xeon)."]}}